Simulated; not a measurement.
{"formula": "Ca2AlTaO6", "space_group": "I4/m", "property": "effective masses", "method": {"name": "r²SCAN without spin–orbit coupling or phonons, as the bare bands' conductivity masses, averaged over each edge's carriers at 300 K", "program": "The DFT code and BoltzTraP2 26.3.1", "known_error": "In our tests against HSE06 with spin–orbit coupling, r²SCAN's mean masses were 8% off for the electrons of 12 semiconductors and 13% off for the holes of nine, which were mostly too light."}, "notes": ["A carrier's mass is the harmonic mean over directions.", "The distance to the next band is the least at one k-point, among the states within 0.1 eV of the edge.", "Spin–orbit coupling on its heavy atoms can change the masses markedly.", "Coordinates of k are in the reciprocal axes of the conventional cell.", "The remaining notes are on the crystal's structure and ground state.", "In a wide-gap oxide of Ti, V, Nb, Ta, Mo or W, the gap in r²SCAN is typically 0 to 15% below the measured edge of absorption, by our tests.", "With spin–orbit coupling a gap in r²SCAN is usually too narrow, so it needn't be nearer the real one than the gap without."], "structure": {"cell": {"a": 5.36, "c": 7.723}, "sites": [["Ca", "4d", 0, 0.5, 0.25], ["Al", "2a", 0, 0, 0], ["Ta", "2b", 0, 0, 0.5], ["O", "4e", 0, 0, 0.2448], ["O", "8h", 0.1916, 0.2986, 0]], "relaxed_in": "r²SCAN", "starting_structure": "a calculated one, made by putting other elements into a structure from the Materials Project or the Crystallography Open Database and relaxing it with the learned potential PET-OMat"}, "values": {"electron_mass_mₑ": 1.3, "electron_masses_by_direction_mₑ": {"in the ab plane": 1.6, "along c": 1.0}, "electron_density_of_states_mass_mₑ": 2.8, "effective_density_of_conduction_states_at_300_K_per_cm3": 1.2e+20, "conduction_bottom_at": "Γ", "distance_to_the_next_conduction_band_eV": 0.0, "hole_mass_mₑ": 2.0, "hole_masses_by_direction_mₑ": {"in the ab plane": 3.0, "along c": 1.2}, "hole_density_of_states_mass_mₑ": 7.5, "effective_density_of_valence_states_at_300_K_per_cm3": 5.2e+20, "valence_top_at": "near k = (0.3, 0.29, 0)", "distance_to_the_next_valence_band_eV": 0.0}, "ground_state": {"method": "r²SCAN", "program": "dft", "energy_above_hull_meV_per_atom": 15, "magnetic_order": "none"}, "notes_on_the_results": {"notes": ["Two bands meet at the conduction bottom, to within 5 meV.", "The remaining notes are on the crystal's structure and ground state.", "The crystal lies 15 meV per atom above another structure of this formula, one from OQMD in space group P2_1/c."]}, "run_times": {"this_property": ["r²SCAN single point with band energies, 2 runs (10 atoms, 75 k-points): 3 s (bands at 1 k-point) and 7 s (bands at 78 k-points) on 4 vCPUs (AMD EPYC).", "r²SCAN single point with band energies, 4 runs (10 atoms, 75 k-points): from 8 s (bands at 262 k-points) to 10 s (bands at 284 k-points) on 16 vCPUs (AMD EPYC), summing to 34 s.", "BoltzTraP2, band interpolation and Boltzmann transport (10 atoms, 7 bands, 596 irreducible k-points): 9 s on 4 vCPUs (AMD EPYC).", "Together these used 10 vCPU-minutes."]}}